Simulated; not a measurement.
{"formula": "Ag4Au3Ga", "space_group": "Immm", "property": "plasma frequency and Fermi velocity", "method": {"name": "r²SCAN", "program": "The DFT code and BoltzTraP2 26.3.1", "known_error": "In our tests on 28 metals, its plasma frequencies missed the measured ones by 13% in the median and were mostly too high, most of all in the magnets Fe and FeSn, at 1.7 and 2.6 times the measured."}, "notes": ["BoltzTraP2 interpolated the bands from 1061 irreducible k-points. The sums over the Fermi surface are at 300 K, without spin–orbit coupling. The plasma frequency is Drude's, unscreened. All electrons are taken to have one mean free path λ, which isn't calculated. Correlations that make electrons heavier are left out."], "structure": {"cell": {"a": 4.643, "b": 4.713, "c": 12.651}, "sites": [["Ag", "4i", 0, 0, 0.2493], ["Ag", "4j", 0.5, 0, 0.1228], ["Au", "2a", 0, 0, 0], ["Au", "4j", 0.5, 0, 0.3777], ["Ga", "2c", 0.5, 0.5, 0]], "relaxed_in": "r²SCAN", "starting_structure": "a calculated one from the Alexandria database"}, "values": {"plasma_frequency_eV": 7.62, "rms_fermi_velocity_1e5_m_per_s": 11.7, "resistivity_times_mean_free_path_1e-16_ohm_m2": 10.1, "lowest_plasma_frequency_eV": 7.12, "highest_plasma_frequency_eV": 8.09, "resistivity_times_mean_free_path_along_best_axis_1e-16_ohm_m2": 9.03, "resistivity_times_mean_free_path_along_worst_axis_1e-16_ohm_m2": 11.6}, "ground_state": {"method": "r²SCAN", "program": "dft", "energy_above_hull_meV_per_atom": 79, "magnetic_order": "none"}, "notes_on_the_results": {"notes": ["The plasma frequency is 8.09 eV along a, 7.63 along b and 7.12 along c, with a root mean square of 7.62. On their own k-mesh, these sums have 0.28 states per eV and atom at the Fermi level.", "The resistivity times λ is 9.03 × 10⁻¹⁶ Ω m² along a, 9.95 along b and 11.6 along c, with a harmonic mean of 10.1.", "The remaining notes are on the crystal's structure and ground state.", "The crystal's relaxation began in space group C2/m with 8 atoms in the primitive cell, and ended within 0.03 Å of the higher symmetry of space group Immm."]}, "run_times": {"this_property": ["r²SCAN single point with band energies, 6 runs (8 atoms, 378 k-points): from 12 s (bands at 152 k-points) to 18 s (bands at 531 k-points) on 16 vCPUs (AMD EPYC), summing to 91 s.", "BoltzTraP2, band interpolation and Boltzmann transport, 3 runs (8 atoms, 5 bands): from 12 s (432 irreducible k-points) to 13 s (152 irreducible k-points) on 4 vCPUs (Intel Xeon), summing to 37 s.", "Together these used 27 vCPU-minutes."]}}